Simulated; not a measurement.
{"formula": "HfFe4Si2", "space_group": "Pnnm", "property": "plasma frequency and Fermi velocity", "method": {"name": "r²SCAN", "program": "The DFT code and BoltzTraP2 26.3.1", "known_error": "In our tests on 28 metals, its plasma frequencies missed the measured ones by 13% in the median and were mostly too high, most of all in the magnets Fe and FeSn, at 1.7 and 2.6 times the measured."}, "notes": ["BoltzTraP2 interpolated the bands from 495 irreducible k-points. The sums over the Fermi surface are at 300 K, without spin–orbit coupling. The plasma frequency is Drude's, unscreened. All electrons are taken to have one mean free path λ, which isn't calculated. Correlations that make electrons heavier are left out.", "These are the figures of the magnetic order that is given, and can change much with that order.", "The remaining notes are on the crystal's structure and ground state.", "r²SCAN puts the magnetic metals Cr, Fe and Co too low in energy beside many of their compounds, so one that has been made can seem unstable, most of all where that element is among its competing phases.", "r²SCAN can give a metal moments that are too large, or that the real one lacks, and can choose the wrong order."], "caution": "The crystal's structure or ground state is in some doubt; see the notes after the results.", "structure": {"cell": {"a": 6.537, "b": 7.224, "c": 3.85}, "sites": [["Hf", "2a", 0, 0, 0], ["Fe", "4g", 0.1515, 0.3914, 0], ["Fe", "4g", 0.4217, 0.1519, 0], ["Si", "4g", 0.2673, 0.6992, 0]], "relaxed_in": "r²SCAN", "starting_structure": "a calculated one, made by putting other elements into a structure from the Materials Project or the Crystallography Open Database and relaxing it with the learned potential PET-OMat"}, "values": {"plasma_frequency_eV": 1.78, "rms_fermi_velocity_1e5_m_per_s": 1.84, "resistivity_times_mean_free_path_1e-16_ohm_m2": 31.5, "lowest_plasma_frequency_eV": 1.25, "highest_plasma_frequency_eV": 2.06, "resistivity_times_mean_free_path_along_best_axis_1e-16_ohm_m2": 24.2, "resistivity_times_mean_free_path_along_worst_axis_1e-16_ohm_m2": 67.0}, "ground_state": {"method": "r²SCAN", "program": "dft", "energy_above_hull_meV_per_atom": 42, "magnetic_order": "antiferromagnetic", "kind_of_order_is_decided_in_this_method": false}, "notes_on_the_results": {"notes": ["The plasma frequency is 2.06 eV along c, 1.92 along a and 1.25 along b, with a root mean square of 1.78. On their own k-mesh, these sums have 0.46 states per eV and atom at the Fermi level.", "The resistivity times λ is 24.2 × 10⁻¹⁶ Ω m² along c, 25.6 along a and 67.0 along b, with a harmonic mean of 31.5.", "The remaining notes are on the crystal's structure and ground state.", "The crystal's relaxation began in space group P4_2/mnm with 14 atoms in the primitive cell, and didn't keep that symmetry.", "The magnetic order is undecided, since the lowest states are too close to rank with confidence.", "Against the structure on which the magnetic orders were first compared, the lowest one's relaxation strains the crystal by up to 5.7% and shifts atoms by up to 0.17 Å."]}, "run_times": {"this_property": ["r²SCAN single point with band energies, 5 runs (14 atoms, 500 k-points, spin-polarised): from 39 s (bands at 84 k-points) to 1.7 min (bands at 495 k-points) on 16 vCPUs (AMD EPYC), summing to 6.3 min.", "BoltzTraP2, band interpolation and Boltzmann transport, 3 runs (14 atoms, 14 bands): from 5 s (84 irreducible k-points) to 6 s (495 irreducible k-points) on 4 vCPUs (Intel Xeon), summing to 16 s.", "Together these used 1.7 vCPU-hours."]}}